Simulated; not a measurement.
{"title": "Selective deposition: MoF₆ [molybdenum hexafluoride] on a layer of the inhibitor SiMe₃(NMe₂) [(dimethylamino)trimethylsilane] on amorphous Al₂O₃ with 7.2 OH per nm²", "layer": {"each_molecule_binds_by": "SiMe₃(NMe₂) + H* → SiC₃H₉* + C₂H₇N", "molecules_in_the_full_cell": 3, "molecules_per_nm2": 2.7, "note": "The layer is taken as given here, whether or not it would form and last at a process's temperature."}, "notation": "A star marks what is bound to the surface, and an inhibitor's group is written as its formula in square brackets.", "series": [{"series": "Selective deposition: MoF₆ [molybdenum hexafluoride] on a layer of SiMe₃(NMe₂) [(dimethylamino)trimethylsilane] on each surface", "what_changes": "the surface"}, {"series": "Selective deposition: each precursor on a layer of SiMe₃(NMe₂) [(dimethylamino)trimethylsilane] on amorphous Al₂O₃ with 7.2 OH per nm²", "what_changes": "the precursor"}, {"series": "Selective deposition: MoF₆ [molybdenum hexafluoride] on a layer of each inhibitor on amorphous Al₂O₃ with 7.2 OH per nm²", "what_changes": "the inhibitor"}], "method": {"slab": "The slab was cut from a glass that the learned potential PET-MAD-S 1.6 quenched from the melt, and that r²SCAN+rVV10 relaxed to zero stress. Its lower part is held, and carries three split water molecules. That potential placed the water, and annealed the slab, and r²SCAN+rVV10 then chose among several forms. Learned potentials proposed the layer's packing. For this record DFT relaxed all but the 52 held atoms of the slab's 147 (Al₃₆Si₃C₉H₃₈O₆₁), in a periodic cell of 10.36 by 10.70 Å at 90° (1.11 nm²) that is 27.5 Å high. Those atoms and that height are the full layer's.", "dft": "Plane-wave PAW DFT, with a cutoff of 570 eV (around which the plane waves fade out), the Γ point alone, Gaussian smearing of 0.01 eV and a dipole correction. Each gas is one molecule in a box, at the same cutoff. Structures were converged on r²SCAN+rVV10's own forces, to 0.05 eV/Å, or at worst 0.1, unless a doubt says otherwise, by our optimiser, in which a learned potential only chooses the next point. Each energy is then a single point with a search for lower electronic states, magnetic ones included. The values in HSE06-D3(BJ), optB88-vdW and rev-vdW-DF2 are such single points on r²SCAN+rVV10's structures, and not those methods' own minima or saddles.", "search": "The structures were proposed by the potential PET-MAD (PET-MAD-S 1.6, learned from r²SCAN without spin), with D3(BJ) added. For binding, the whole precursor was dropped on the layer from up to 32 starts, and the lowest were briefly annealed with the layer. A reaction's own start counts as bound too, unless the potential's way in to it has a hump that would hinder it. A lower start behind such a hump is noted, or listed as a reaction if it binds by over 1.8 eV. Each search's energies count from the lowest, in DFT, of a few forms of the layer alone, among them any lower one that it had itself made. These reactions were searched, unless a note says otherwise: the sort that is fastest on the clean face and up to two others, at the roomiest places that the layer leaves, and the likeliest of a few sorts of attack on the inhibitor. For each, the precursor was lowered into the layer from up to 32 starts, held with its bonds half made, and annealed. The lowest structures were climbed to saddles, or scanned along those bonds. Where the top was low, the precursor was also drawn back out by stages, to look for a higher point on its way in. DFT then converged the best path's top and its products, but didn't follow the path between them. A saddle has a negative curvature in DFT along the reacting bonds, and may have soft unstable motions besides. Where none was reached, the top is a structure that springs held, without the springs' energy, which can lie above or below the true saddle. Where the way in has a top too, the values are for the one whose free energy at 500 K is estimated to be higher, and each rate takes whichever is higher by its own method and temperature. A second learned potential also annealed some of the best structures, and its structure is used where DFT found that clearly lower. A lower pose or path, or another reaction altogether, may exist.", "states": "All of these are r²SCAN+rVV10's, unless a key names another method. An atom's number is its place in the cell, and a bonded neighbour is any atom within about 1.3 times the sum of the covalent radii, which at a saddle can be a mere contact. Energies count from the surface before the step, with any arriving gas far away. A slab's gap and edges are those of the whole thin slab at its k-points, surface states and underside included, so they aren't the material's own. The dipole is the whole cell's, and is positive where its positive end is on top. The room above a site is the mean distance to the inhibitors' nearest heavy atom from points 1.5, 3 and 4.5 Å above it, each counted up to 6 Å. Positions are those of the precursor and the atoms that hold it, with the vacuum along +z.", "rates": "Rates are by transition-state theory, from each named method's energies on r²SCAN+rVV10's structures, with a value for each temperature. The spread is the range of the methods' logarithms. rev-vdW-DF2 and optB88-vdW are close kin, so their agreement shows little. Gases are ideal, with their translation, rigid rotation, symmetry number and spin. Calculated vibrations are r²SCAN+rVV10's harmonic ones, of the whole molecule and of the surface's light atoms that it engages. A small imaginary one counts as real, and any under 50 cm⁻¹ is raised to that. Vibrations from the clean face are r²SCAN+rVV10's harmonic ones for the same sort of state without the inhibitor, so they leave out any entropy that crowding takes. Estimated vibrations come from a rule of ours, which turns a gas's rigid motions into soft vibrations and is fitted to calculated ones, so their prefactors are only typical ones. On 919 calculated states, most of them outside that fit, it misses the free energy's thermal part by 12% on average (about 13-fold in a rate at 280 °C), and by far more with bulky ligands, so it's shifted to match a like calculated state where there is one. Every site is taken to cover 0.2 nm², to match the calculated one, to ignore its neighbours and to trap each molecule that strikes it while it's empty. Desorption follows from that by detailed balance. “At once” marks a constant over kT/h, about 10¹³ s⁻¹, where this theory fails and no spread is given. A reaction's rate is how fast an unreacted site is converted for good, if that were its only reaction. A product can fall back until its by-product leaves, or until a further step uses it up, which is assumed to take a second. Only the time that a site spends unreacted is counted, so a rate can exceed that step's. The rate includes the wait for a molecule, so it can't exceed the collisions, and methods that all reach that limit may still differ on the barrier. Tunnelling, other conformers and a weakly bound molecule's free gliding are left out, so the spread isn't the whole error. These are single steps on an ideal face, and not rates of growth."}, "known_errors": ["This method's transition states missed our check against measurements: r²SCAN+rVV10 put 18 of 19, mostly of small molecules on silicon and metals, lower against the gas than experiments do, and was off by 0.38 eV on average (76% of their mean size, or 3.7 decades in a rate at 250 °C), and rev-vdW-DF2 by 0.30 eV (59%). A second check judged r²SCAN+rVV10's mean errors by pass marks that we fixed beforehand. Its measurements are mostly of small molecules, and its desorptions mostly of weakly bound ones, near 200 K. The 55 free-energy barriers to desorption from metals were 22% off, mostly too high, which passes, but is no better than guessing one value for all (rev-vdW-DF2 was 30% off, mostly too low, and misses). Without Au and Ag r²SCAN+rVV10's error is 32%, which would miss. The 31 on bare oxides and graphite were 18% off, which passes (rev-vdW-DF2 was 29% off, and misses). The 20 prefactors of desorption were 1.5 decades off, mostly too high, which only just passes, but is no better than guessing one value for all. The 16 free-energy barriers to a first reaction on metals were 26% off, mostly too low, which misses (rev-vdW-DF2 was 26% off, mostly too low, and misses). The 14 free-energy barriers to a layer's decomposition on metals were 51% off, mostly too high, which misses, and is no better than guessing one value for all (rev-vdW-DF2 was 50% off, and misses). The worst was four times too high, in a perfect layer that left its fragments no free site, and 3 more layers gave no value. The 10 chances that a precursor reacts at a collision were 4.2 decades off, too high in 8, which misses, and is no better than guessing one value for all (rev-vdW-DF2 was 4.0 decades off, too high in 8, and misses). About half of those references are our estimates from the dose that saturates a face, whereas the calculation is for its best site. The 12 chances that H₂ or CH₄ reacts at a collision with a metal were 1.6 decades off, too high in 12, which passes (rev-vdW-DF2 was 1.0 decades off, too high in 10, and passes). The 43 full layers' densities were 27% off, which misses. On metals the outcome was right for 42 of 43 molecules that react on heating, and 18 of 27 that leave whole, which misses. Another 5 of its slowest cases hadn't ended. No rate was checked for a precursor of Mo, Ru or Hf, on a native oxide, or for any precursor on a layer.", "The layer is one packing in a small periodic cell, on an ideal slab, and a missing molecule repeats in every cell. A real layer has a range of gaps, and boundaries and dirt, and can spread aside to make room. A co-reactant can also change it, as by hydrolysing a silane's remaining ligands. So these numbers don't say whether a real film grows. No barrier in a layer has been checked against a measurement.", "Forty cases on layers were searched again, from another seed and with twice the effort. In r²SCAN+rVV10, 76 bound states moved by 0.06 eV on average (5% of the binding), and three were lower by 0.2 to 0.9 eV. 126 reactions' tops moved by 0.15 eV (13% of their mean distance from the gas's level): 12 were lower by 0.2 to 1.3 eV, and 14 higher by 0.2 to 1.0. So the fastest rate at 250 °C moved over a hundredfold on 17 of 75 faces. Both searches share their potentials and their rules for sites, and can miss the same path.", "Outside the rates, energies are electronic ones, extrapolated to no smearing, with no zero-point, thermal or entropy terms and no spin–orbit coupling. They hold for this slab and coverage, and the slab's size wasn't varied for this case.", "These are calculated steps on ideal slabs, and no forecast of whether or where a film grows, even where the methods agree. A rule that we built on such steps called 22 of 50 published cases of selective deposition rightly (44%), where always saying “no selectivity” gets 25.", "The Al₂O₃ slab isn't in its lowest form. The values here count from the slab as it was prepared, unless they say otherwise."], "doubts": ["This is one patch of 1.1 nm² of one glass, whose sites differ from each other and from other patches'."], "on_the_full_layer": {"doubts": ["Some of these results are doubtful; see the notes after them."], "the_layer_alone": {"room_above_the_roomiest_site_Å": 3.3, "gap_eV": {"r²SCAN+rVV10": 4.08, "HSE06-D3(BJ)": 4.98}, "band_edges_from_the_vacuum_eV": {"r²SCAN+rVV10": {"highest_filled": -6.45, "lowest_empty": -2.37}, "HSE06-D3(BJ)": {"highest_filled": -7.12, "lowest_empty": -2.15}}, "dipole_e_Å": -0.4}, "binding": {"value": {"quantity": "adsorption energy of the whole precursor, which is negative where it binds", "eV": {"r²SCAN+rVV10": -0.54, "HSE06-D3(BJ)": -0.5, "optB88-vdW": -0.63, "rev-vdW-DF2": -0.35}, "agreement": "The slab's 4 methods with dispersion agree on the sign, and span 0.28 eV, or 52% of r²SCAN+rVV10's value."}, "held_by": "hydrogen bonding of its F to the face's H", "shortest_distances_Å": {"its F to the face's H": 1.86}, "height_of_its_Mo_above_the_undisturbed_layer's_highest_heavy_atom_Å": -1.1, "bader_charge_of_the_bound_molecule_e": -0.15}, "reactions": [{"sort": "scission of its Mo–F bond", "equation": "MoF₆ → MoF₅* + F*"}, {"sort": "exchange of its F with the face's O–H", "equation": "O–H* + MoF₆ → O–MoF₅* + HF", "outcome": "Its products didn't keep their bonds as DFT relaxed them."}, {"sort": "an attack across the Si–O bond that anchors the inhibitor", "equation": "O–[C₃H₉Si]* + MoF₆ → O–MoF₅* + [C₃H₉Si]F"}], "rates": {"celsius": [250, 400, 550], "gas_pressure_Pa": 10, "log10_collisions_with_a_site_per_second": [4.2, 4.1, 4.1], "the_whole_molecule": {"vibrations": "estimated", "entropy_of_adsorption_J_per_mol_K_at_400_C_and_1_bar": -142, "desorption": {"log10_prefactor_per_second_at_400_C": 15.3, "arrhenius_activation_energy_eV_at_400_C": {"r²SCAN+rVV10": 0.39, "optB88-vdW": 0.49, "HSE06-D3(BJ)": 0.36}, "log10_rate_constant_per_second": {"r²SCAN+rVV10": [11.5, 12.4, 12.9], "rev-vdW-DF2": ["at once", "at once", "at once"], "optB88-vdW": [10.6, 11.7, 12.3], "HSE06-D3(BJ)": [11.8, 12.6, 13.1]}}, "log10_share_of_sites_taken_if_it_did_not_react": {"r²SCAN+rVV10": [-7.3, -8.2, -8.8], "rev-vdW-DF2": [-9.1, -9.6, -9.9], "optB88-vdW": [-6.4, -7.5, -8.2], "HSE06-D3(BJ)": [-7.6, -8.5, -9.0], "spread": [2.7, 2.1, 1.7]}}, "reactions": [{"equation": "MoF₆ → MoF₅* + F*"}, {"equation": "O–[C₃H₉Si]* + MoF₆ → O–MoF₅* + [C₃H₉Si]F, where the inhibitor's group is in square brackets", "vibrations": "calculated and estimated", "over_its_transition_state_from_the_bound_molecule": {"log10_prefactor_per_second_at_400_C": 10.3, "arrhenius_activation_energy_eV_at_400_C": {"r²SCAN+rVV10": 0.87, "rev-vdW-DF2": 1.08, "optB88-vdW": 1.11, "HSE06-D3(BJ)": 1.21}, "log10_rate_constant_per_second": {"r²SCAN+rVV10": [1.9, 3.8, 5.0], "rev-vdW-DF2": [-0.2, 2.2, 3.6], "optB88-vdW": [-0.4, 2.0, 3.5], "HSE06-D3(BJ)": [-1.4, 1.2, 2.9], "spread": [3.3, 2.6, 2.1]}}, "log10_reverse_rate_constant_per_second": {"r²SCAN+rVV10": [-2.3, 1.2, 3.4], "rev-vdW-DF2": [-2.7, 0.9, 3.1], "optB88-vdW": [-2.8, 0.8, 3.0], "HSE06-D3(BJ)": [-5.9, -1.6, 1.1], "spread": [3.6, 2.8, 2.3]}, "log10_chance_that_a_colliding_molecule_reacts_before_it_leaves": {"r²SCAN+rVV10": [-9.6, -8.6, -7.9], "rev-vdW-DF2": [-13.4, -11.6, -10.4], "optB88-vdW": [-11.0, -9.7, -8.8], "HSE06-D3(BJ)": [-13.2, -11.4, -10.2], "spread": [3.8, 3.0, 2.5]}, "log10_rate_per_site_per_second_if_it_were_the_only_reaction": {"r²SCAN+rVV10": [-5.4, -4.5, -3.8], "rev-vdW-DF2": [-9.2, -7.5, -6.3], "optB88-vdW": [-6.8, -5.6, -4.7], "HSE06-D3(BJ)": [-9.0, -7.3, -6.1], "spread": [3.8, 3.0, 2.5]}}]}, "notes_on_the_results": {"doubts": ["D3's coefficients for Mo switch near these structures, by a step of about 0.11 eV for each such atom, so HSE06-D3(BJ)'s values are less sure."]}}, "on_the_layer_with_one_molecule_missing": {"the_layer_alone": {"room_above_the_roomiest_site_Å": 4.3, "gap_eV": {"r²SCAN+rVV10": 4.16, "HSE06-D3(BJ)": 5.06}, "band_edges_from_the_vacuum_eV": {"r²SCAN+rVV10": {"highest_filled": -6.48, "lowest_empty": -2.32}, "HSE06-D3(BJ)": {"highest_filled": -7.15, "lowest_empty": -2.1}}, "dipole_e_Å": -0.36}, "binding": {"value": {"quantity": "adsorption energy of the whole precursor, which is negative where it binds", "eV": {"r²SCAN+rVV10": -1.03, "HSE06-D3(BJ)": -0.92, "optB88-vdW": -0.96, "rev-vdW-DF2": -0.71}, "agreement": "The slab's 4 methods with dispersion agree on the sign, and span 0.32 eV, or 31% of r²SCAN+rVV10's value."}, "held_by": "bonding of its Mo to the face's O and hydrogen bonding of its F to the face's H", "shortest_distances_Å": {"its F to the face's H": 1.69, "its Mo to the face's O": 2.14}, "height_of_its_Mo_above_the_undisturbed_layer's_highest_heavy_atom_Å": -1.4, "bader_charge_of_the_bound_molecule_e": -0.26}, "reactions": [{"sort": "scission of its Mo–F bond", "equation": "MoF₆ → MoF₅* + F*", "outcome": "Its products didn't keep their bonds as DFT relaxed them."}, {"sort": "exchange of its F with the face's O–H", "equation": "O–H* + MoF₆ → O–MoF₅* + HF", "outcome": "DFT converged a saddle, which in the learned potential leads from the whole precursor to the products. On the way in between the inhibitors, the potential found no hump that lay above both its own top of the reaction and a level 1.1 eV under the gas.", "values": [{"quantity": "energy of the saddle, from the layer and the gas apart", "eV": {"r²SCAN+rVV10": -0.38, "HSE06-D3(BJ)": -0.21, "optB88-vdW": -0.3, "rev-vdW-DF2": -0.08}, "agreement": "The slab's 4 methods with dispersion agree on the sign, and span 0.30 eV, or 79% of r²SCAN+rVV10's value."}, {"quantity": "barrier, from the bound precursor to the saddle", "eV": {"r²SCAN+rVV10": 0.66, "HSE06-D3(BJ)": 0.71, "optB88-vdW": 0.66, "rev-vdW-DF2": 0.63}, "agreement": "The slab's 4 methods with dispersion span 0.08 eV, or 12% of r²SCAN+rVV10's value."}, {"quantity": "that top less the same reaction's on the clean face, each from its own reactants apart, in its own cell and at its own best site, which needn't be the same one", "eV": {"r²SCAN+rVV10": 0.34, "HSE06-D3(BJ)": 0.39, "optB88-vdW": 0.25, "rev-vdW-DF2": 0.29}, "agreement": "The slab's 4 methods with dispersion agree on the sign, and span 0.14 eV, or 41% of r²SCAN+rVV10's value."}, {"quantity": "reaction energy with all the products on the surface, from the layer and the gas apart", "eV": {"r²SCAN+rVV10": -1.52, "HSE06-D3(BJ)": -1.69, "optB88-vdW": -1.59, "rev-vdW-DF2": -1.34}, "agreement": "The slab's 4 methods with dispersion agree on the sign, and span 0.35 eV, or 23% of r²SCAN+rVV10's value."}, {"quantity": "reaction energy with its last product in the gas, from the layer and the gas apart", "eV": {"r²SCAN+rVV10": -1.13, "HSE06-D3(BJ)": -1.36, "optB88-vdW": -1.21, "rev-vdW-DF2": -1.01}, "agreement": "The slab's 4 methods with dispersion agree on the sign, and span 0.35 eV, or 31% of r²SCAN+rVV10's value."}], "states": [{"state": "the reaction's top", "energy_eV": -0.38, "lengths_Å": {"H108–F137": 1.14, "Mo136–O107": 1.91, "O107–H108": 1.22, "Mo136–F137": 2.18}, "height_of_its_Mo_above_the_undisturbed_layer's_highest_heavy_atom_Å": -1.8, "bonded_neighbours_Å": {"O107": "H108 1.22, Mo136 1.91, Al73 1.92", "H108": "F137 1.14, O107 1.22, Mo136 2.16", "Mo136": "F139 1.83, F141 1.85, F142 1.86, F138 1.86, F140 1.92, F137 2.18, O107 1.91, H108 2.16", "F137": "H108 1.14, Mo136 2.18"}, "bader_charges_e": {"O107": -1.21, "H108": 0.68, "Mo136": 3.13, "F137": -0.68}, "gap_eV": {"r²SCAN+rVV10": 1.06, "HSE06-D3(BJ)": 1.93}, "dipole_e_Å": -0.8}, {"state": "the products on the surface", "energy_eV": -1.52, "lengths_Å": {"H108–F137": 0.94, "Mo136–O107": 1.75, "O107–H108": 4.45, "Mo136–F137": 3.76}, "height_of_its_Mo_above_the_undisturbed_layer's_highest_heavy_atom_Å": -1.7, "bonded_neighbours_Å": {"O107": "Mo136 1.75, Al73 1.96", "H108": "F137 0.94", "Mo136": "O107 1.75, F139 1.83, F142 1.84, F138 1.86, F140 1.91, F141 1.93", "F137": "H108 0.94"}, "bader_charges_e": {"O107": -1.02, "H108": 0.75, "Mo136": 3.13, "F137": -0.77}, "gap_eV": {"r²SCAN+rVV10": 0.88, "HSE06-D3(BJ)": 1.81}, "dipole_e_Å": -0.8}, {"state": "the surface without what leaves", "energy_eV": -1.13, "lengths_Å": {"Mo136–O107": 1.76}, "height_of_its_Mo_above_the_undisturbed_layer's_highest_heavy_atom_Å": -1.7, "bonded_neighbours_Å": {"O107": "Mo136 1.76, Al73 1.93", "Mo136": "O107 1.76, F141 1.83, F139 1.84, F138 1.87, F142 1.87, F140 1.92"}, "bader_charges_e": {"O107": -1.07, "Mo136": 3.14}, "gap_eV": {"r²SCAN+rVV10": 1.19, "HSE06-D3(BJ)": 2.11}, "dipole_e_Å": -0.86}], "positions_Å": {"the reaction's top": "Al73 2.84 8.37 14.89; O107 3.10 8.46 16.79; H108 3.20 7.51 17.55; Mo136 4.30 9.32 18.01; F137 3.71 7.28 18.54; F138 5.60 10.62 17.73; F139 3.09 9.61 19.36; F140 3.36 10.83 17.29; F141 5.36 8.94 19.48; F142 5.55 8.29 17.10"}}, {"sort": "an attack across the Si–O bond that anchors the inhibitor", "equation": "O–[C₃H₉Si]* + MoF₆ → O–MoF₅* + [C₃H₉Si]F"}], "rates": {"celsius": [250, 400, 550], "gas_pressure_Pa": 10, "log10_collisions_with_a_site_per_second": [4.2, 4.1, 4.1], "the_whole_molecule": {"vibrations": "estimated", "entropy_of_adsorption_J_per_mol_K_at_400_C_and_1_bar": -189, "desorption": {"log10_prefactor_per_second_at_400_C": 17.8, "arrhenius_activation_energy_eV_at_400_C": {"r²SCAN+rVV10": 1.0, "rev-vdW-DF2": 0.68, "optB88-vdW": 0.92, "HSE06-D3(BJ)": 0.88}, "log10_rate_constant_per_second": {"r²SCAN+rVV10": [8.2, 10.3, 11.7], "rev-vdW-DF2": [11.3, 12.7, "at once"], "optB88-vdW": [8.9, 10.9, 12.2], "HSE06-D3(BJ)": [9.3, 11.2, 12.4], "spread": [3.1, 2.4, null]}}, "log10_share_of_sites_taken_if_it_did_not_react": {"r²SCAN+rVV10": [-4.0, -6.2, -7.6], "rev-vdW-DF2": [-7.1, -8.6, -9.5], "optB88-vdW": [-4.7, -6.8, -8.1], "HSE06-D3(BJ)": [-5.1, -7.0, -8.3], "spread": [3.1, 2.4, 1.9]}}, "reactions": [{"equation": "O–H* + MoF₆ → O–MoF₅* + HF", "vibrations": "calculated and from the clean face and estimated", "over_its_transition_state_from_the_bound_molecule": {"log10_prefactor_per_second_at_400_C": 13.2, "arrhenius_activation_energy_eV_at_400_C": {"r²SCAN+rVV10": 0.66, "rev-vdW-DF2": 0.64, "optB88-vdW": 0.66, "HSE06-D3(BJ)": 0.72}, "log10_rate_constant_per_second": {"r²SCAN+rVV10": [6.9, 8.3, 9.2], "rev-vdW-DF2": [7.1, 8.5, 9.3], "optB88-vdW": [6.9, 8.3, 9.2], "HSE06-D3(BJ)": [6.3, 7.9, 8.8], "spread": [0.8, 0.6, 0.5]}}, "log10_reverse_rate_constant_per_second": {"r²SCAN+rVV10": [1.8, 4.0, 5.5], "rev-vdW-DF2": [0.7, 3.2, 4.7], "optB88-vdW": [0.5, 3.0, 4.6], "HSE06-D3(BJ)": [-1.4, 1.6, 3.4], "spread": [3.2, 2.4, 2.1]}, "desorption_of_its_by_product": {"log10_prefactor_per_second_at_400_C": 15.2, "arrhenius_activation_energy_eV_at_400_C": {"r²SCAN+rVV10": 0.29, "optB88-vdW": 0.28}, "log10_rate_constant_per_second": {"r²SCAN+rVV10": [12.4, 13.0, "at once"], "rev-vdW-DF2": [12.9, "at once", "at once"], "optB88-vdW": [12.5, 13.1, "at once"], "HSE06-D3(BJ)": [13.0, "at once", "at once"], "spread": [0.6, null, null]}}, "log10_chance_that_a_colliding_molecule_reacts_before_it_leaves": {"r²SCAN+rVV10": [-1.3, -2.1, -2.5], "rev-vdW-DF2": [-4.2, -4.3, -4.3], "optB88-vdW": [-2.0, -2.6, -3.0], "HSE06-D3(BJ)": [-2.9, -3.3, -3.5], "spread": [2.9, 2.2, 1.8]}, "log10_rate_per_site_per_second_if_it_were_the_only_reaction": {"r²SCAN+rVV10": [2.9, 2.1, 1.6], "rev-vdW-DF2": [0.1, -0.1, -0.2], "optB88-vdW": [2.2, 1.5, 1.1], "HSE06-D3(BJ)": [1.3, 0.8, 0.6], "spread": [2.8, 2.2, 1.8]}}, {"equation": "O–[C₃H₉Si]* + MoF₆ → O–MoF₅* + [C₃H₉Si]F, where the inhibitor's group is in square brackets", "vibrations": "estimated", "over_its_transition_state_from_the_bound_molecule": {"log10_prefactor_per_second_at_400_C": 13.2, "log10_rate_constant_per_second": {"r²SCAN+rVV10": [2.5, 4.8, 6.4], "rev-vdW-DF2": [2.3, 4.7, 6.3], "optB88-vdW": [2.4, 4.8, 6.3], "HSE06-D3(BJ)": [0.8, 3.6, 5.4], "spread": [1.7, 1.2, 1.0]}}, "log10_rate_per_site_per_second_if_it_were_the_only_reaction": {"r²SCAN+rVV10": [-1.5, -1.4, -1.2], "rev-vdW-DF2": [-4.7, -3.8, -3.2], "optB88-vdW": [-2.3, -2.0, -1.7], "HSE06-D3(BJ)": [-4.2, -3.4, -2.9], "spread": [3.2, 2.4, 2.0]}}]}}, "run_times": ["annealing of the layer with the learned potential PET-MAD and D3(BJ), 2 runs (135 to 147 atoms): 353 to 649 s each on 16 vCPUs (AMD EPYC, Intel Xeon).", "search for the precursor's poses on the layer with the learned potential PET-MAD and D3(BJ), 2 runs (142 to 154 atoms): 800 to 1,045 s each on 16 vCPUs (AMD EPYC).", "search for the precursor's reaction in the layer with the learned potential PET-MAD and D3(BJ), 6 runs (142 to 154 atoms): 2,250 to 4,051 s each on 16 vCPUs (AMD EPYC, Intel Xeon).", "r²SCAN+rVV10 relaxation of a molecule in the DFT code, with the learned potential PET-MAD choosing the steps, 4 runs (2 to 14 atoms): 30 to 50 s each on 8 vCPUs (AMD EPYC).", "r²SCAN+rVV10 single point of a molecule in the DFT code, with a search for lower electronic states, 4 runs (2 to 14 atoms): 26 to 56 s each on 8 vCPUs (AMD EPYC, Intel Xeon).", "r²SCAN+rVV10 relaxation, with the learned potential PET-MAD choosing the steps, 24 runs (128 to 154 atoms): 20 to 360 s each on 16 vCPUs (AMD EPYC, Intel Xeon).", "anneals by molecular dynamics, and relaxations with a learned potential, and not DFT, 6 runs (142 to 154 atoms): 127 to 179 s each on one shared H100.", "r²SCAN+rVV10 single point, with a search for lower electronic states, 16 runs (128 to 154 atoms): 61 to 215 s each on 16 vCPUs (AMD EPYC, Intel Xeon).", "r²SCAN+rVV10 search for a saddle in the DFT code, with the learned potential PET-MAD choosing the steps, 4 runs (142 to 154 atoms): 102 to 666 s each on 16 vCPUs (AMD EPYC, Intel Xeon).", "rev-vdW-DF2 single point, with a search for lower electronic states, 3 runs (135 to 147 atoms): 56 to 60 s each on 16 vCPUs (AMD EPYC).", "optB88-vdW single point, with a search for lower electronic states, 3 runs (135 to 147 atoms): 49 to 62 s each on 16 vCPUs (AMD EPYC, Intel Xeon).", "HSE06-D3(BJ) single point, with a search for lower electronic states, 3 runs (135 to 147 atoms): 13 to 16 s each on one H200.", "rev-vdW-DF2 single point of a molecule in the DFT code, with a search for lower electronic states, 4 runs (2 to 14 atoms): 16 to 39 s each on 8 vCPUs (AMD EPYC).", "optB88-vdW single point of a molecule in the DFT code, with a search for lower electronic states, 4 runs (2 to 14 atoms): 19 to 44 s each on 8 vCPUs (AMD EPYC).", "HSE06-D3(BJ) single point of a molecule in the DFT code, with a search for lower electronic states (7 atoms): 9 s on one H200.", "HSE06-D3(BJ) single point of a molecule in the DFT code, with a search for lower electronic states, 3 runs (2 to 14 atoms): 21 to 50 s each on 8 vCPUs (AMD EPYC).", "rev-vdW-DF2 single points on 6 structures in the DFT code, with a search for lower electronic states (154 atoms): 463 s on 16 vCPUs (AMD EPYC).", "optB88-vdW single points on 6 structures in the DFT code, with a search for lower electronic states (154 atoms): 807 s on 16 vCPUs (AMD EPYC).", "HSE06-D3(BJ) single points on 6 structures in the DFT code, with a search for lower electronic states (154 atoms): 79 s on one H200.", "r²SCAN+rVV10 force constants by finite differences in the DFT code, 4 runs (135 to 154 atoms): 289 to 1,106 s each on 16 vCPUs (AMD EPYC, Intel Xeon).", "r²SCAN+rVV10 force constants by finite differences in the DFT code (7 atoms): 161 s on 8 vCPUs (AMD EPYC).", "rev-vdW-DF2 single points on 7 structures in the DFT code, with a search for lower electronic states (142 atoms): 350 s on 16 vCPUs (AMD EPYC).", "optB88-vdW single points on 7 structures in the DFT code, with a search for lower electronic states (142 atoms): 347 s on 16 vCPUs (AMD EPYC).", "HSE06-D3(BJ) single points on 7 structures in the DFT code, with a search for lower electronic states (142 atoms): 154 s on one H200."]}